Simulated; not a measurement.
{"formula": "BaCe2O4", "space_group": "Pnma", "property": "a calculation that gave no result", "of": {"calculation": "a slab", "settings": {"faces": 3, "most_electrons": 3000, "hybrid_electrons": 1200, "states": true, "thickness": 12, "hybrid": true}, "face": "(1 0 1)", "cut": "3 of 3"}, "method": {"name": "a slab, for the crystal as relaxed in r²SCAN+U (U = 1 eV on Ce)", "program": "dft"}, "notes": ["The remaining notes are on the crystal's structure and ground state.", "In our tests on UO₂, CeO₂ and CeF₃, the gap in r²SCAN+U was about 1 to 3 eV too narrow (against the measured gaps in Chen and Kaltsoyannis, J. Phys. Chem. C 126, 11426, 2022; Lukens et al., Chemical Science, 2023; and Itoh et al., Journal of Luminescence, 2009).", "r²SCAN+U can choose the wrong magnetic order, or give one to a crystal that really has none."], "caution": "The crystal's structure or ground state is in some doubt; see the notes after the results.", "structure": {"cell": {"a": 10.675, "b": 3.645, "c": 12.57}, "sites": [["Ba", "4c", 0.249, 0.25, 0.1472], ["Ce", "4c", 0.0766, 0.25, 0.8878], ["Ce", "4c", 0.0795, 0.25, 0.3874], ["O", "4c", 0.0706, 0.25, 0.5765], ["O", "4c", 0.2878, 0.25, 0.8256], ["O", "4c", 0.3768, 0.25, 0.5181], ["O", "4c", 0.4857, 0.25, 0.2834]], "relaxed_in": "r²SCAN+U (U = 1 eV on Ce)", "starting_structure": "a calculated one from the Materials Project"}, "ground_state": {"method": "r²SCAN+U", "program": "dft", "energy_above_hull_meV_per_atom": 0, "magnetic_order": "ferromagnetic", "kind_of_order_is_decided_in_this_method": false}, "notes_on_the_results": {"notes": ["The slab of (1 0 1) gave no values. A run needed more time or memory than it was given.", "The remaining notes are on the crystal's structure and ground state.", "Learned potentials relaxed some other structures of this formula and put them higher, and DFT didn't calculate them, so one may still be lower.", "The magnetic order is undecided, since the lowest states are too close to rank with confidence.", "The gap depends on the order: in r²SCAN+U and on the same k-points, another state, with opposed spins and no net moment, has a gap that is 0.12 eV wider."]}, "run_times": {"this_calculation": ["The learned potential PET-OMat, first guess at the structure, which DFT may not use (28 atoms): 7 s on 4 vCPUs (Intel Xeon).", "The learned potential PET-OMat, screening and relaxations of candidate slabs, 4 runs: from 60 s (at most 96 atoms, 1 face) to 6.3 min (at most 200 atoms, 4 faces) on 16 vCPUs, summing to 11 min.", "r²SCAN+U relaxation in a fixed cell, with its SCF unconverged, 4 runs (spin-polarised, cell with vacuum): from 8.6 min (28 atoms, 21 k-points) to 2.6 h (56 atoms, 15 k-points) on 16 vCPUs (AMD EPYC), summing to 5.1 h.", "r²SCAN+U relaxation in a fixed cell, 3 runs (spin-polarised, cell with vacuum): from 93 min (28 atoms, 21 k-points, 11 steps) to 4.2 h (56 atoms, 15 k-points, 3 steps) on 32 vCPUs (AMD EPYC), summing to 8.6 h.", "r²SCAN+U relaxation in a fixed cell, 6 runs (spin-polarised): from 13 min (28 atoms, 72 k-points, 4 steps) to 2.0 h (56 atoms, 48 k-points, 4 steps) on 16 vCPUs (AMD EPYC), summing to 4.9 h.", "r²SCAN+U single point, 7 runs (spin-polarised): from 85 s (28 atoms, 72 k-points) to 50 min (28 atoms, 75 k-points, cell with vacuum) on 16 vCPUs (AMD EPYC), summing to 2.0 h.", "r²SCAN+U single point, 4 runs (spin-polarised): from 5.1 min (28 atoms, 540 k-points) to 86 min (84 atoms, 16 k-points, cell with vacuum) on 32 vCPUs, summing to 3.1 h.", "r²SCAN+U single point, with its SCF unconverged, 6 runs (spin-polarised, cell with vacuum): from 51 min (84 atoms, 16 k-points) to 3.5 h (84 atoms, 60 k-points) on 32 vCPUs, summing to 12 h.", "r²SCAN+U single point, out of memory, 4 runs (spin-polarised, cell with vacuum): from 2 s to 3 s (both of those: 84 atoms, 16 k-points) on 32 vCPUs, summing to 10 s.", "r²SCAN+U relaxation in a fixed cell, unfinished (56 atoms, 14 k-points, spin-polarised, cell with vacuum): 5.0 h on 32 vCPUs (AMD EPYC).", "r²SCAN+U single point with band energies (28 atoms, 48 k-points, bands at 1 k-point, spin-polarised): 2.0 min on 16 vCPUs (AMD EPYC).", "r²SCAN+U single point with band energies (28 atoms, 24 k-points, bands at 1 k-point, spin-polarised): 3.1 min on 4 vCPUs (AMD EPYC).", "HSE06 single point with band energies (28 atoms, 24 k-points, bands at 1 k-point, spin-polarised): 11 min on 32 vCPUs (AMD EPYC).", "Together these used 1133 vCPU-hours."]}}